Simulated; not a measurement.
{"formula": "C12H20Si2", "space_group": "C222_1", "property": "Bader charges", "method": {"name": "r²SCAN+rVV10, with Bader's analysis of an all-electron density by linearised augmented plane waves (LAPW), on the structure that was relaxed by PAW", "program": "dft", "known_error": "We give no figure for the error by LAPW, which is used since the crystal has a C–C bond under 1.3 Å. How the electrons of a short C–C bond, triple or double, are divided between its two carbons is sensitive to the method and the basis, so those carbons' own charges are less sure than an element's mean."}, "notes": ["Sites are numbered by element in the order of the structure's list, and are given only where an element's atoms differ by 0.05 e or more.", "A Bader charge is not an oxidation state: in a salt it's usually smaller, and in an alloy it also counts how the atoms share the space.", "Our own script averages the atoms' charges, and gives any maximum of the density on a bond between two like atoms of a non-metal or metalloid to those atoms.", "The remaining notes are on the crystal's structure and ground state.", "In a crystal of molecules, the gap in r²SCAN+rVV10 was typically 35 to 45% narrower than by G₀W₀ in our tests."], "structure": {"cell": {"a": 9.882, "b": 10.359, "c": 12.468}, "sites": [["Si", "8c", 0.028, 0.2048, 0.1582], ["C", "8c", 0.0299, 0.2671, 0.8075], ["C", "8c", 0.0787, 0.3723, 0.1166], ["C", "8c", 0.0994, 0.1472, 0.832], ["C", "8c", 0.1189, 0.1482, 0.4241], ["C", "8c", 0.1419, 0.0394, 0.848], ["C", "8c", 0.1796, 0.0933, 0.1337], ["H", "8c", -0.0073, 0.438, 0.1257], ["H", "8c", 0.0526, 0.2802, 0.6347], ["H", "8c", 0.0961, 0.3511, 0.8169], ["H", "8c", 0.0893, 0.1306, 0.5072], ["H", "8c", 0.1114, 0.3759, 0.0328], ["H", "8c", 0.1605, 0.0582, 0.3926], ["H", "8c", 0.1619, 0.4081, 0.1663], ["H", "8c", 0.1986, 0.2214, 0.4226], ["H", "8c", 0.2143, 0.1082, 0.0511], ["H", "8c", 0.2618, 0.1227, 0.1874]], "relaxed_in": "r²SCAN+rVV10", "starting_structure": "a measured one from the Crystallography Open Database"}, "values": {"mean_charges_e": {"Si": 2.17, "C": -0.39, "H": 0.02}, "charges_of_unlike_sites_e": {"C1": 0.13, "C2": -0.74, "C3": -0.09, "C4": -0.76, "C5": -0.33, "C6": -0.55}, "mean_basin_volumes_Å3": {"Si": 8.9, "C": 13.1, "H": 7.0}}, "ground_state": {"method": "r²SCAN+rVV10", "program": "dft", "energy_above_hull_meV_per_atom": 202, "magnetic_order": "none"}, "notes_on_the_results": {"notes": ["The remaining notes are on the crystal's structure and ground state.", "Its volume ends 8% smaller than in the measured structure from which it began. The calculation leaves out thermal and zero-point expansion."]}, "run_times": {"this_property": ["r²SCAN+rVV10 all-electron LAPW single point with Bader charges (68 atoms, 72 k-points): 8.7 min on 16 vCPUs (Intel Xeon)."]}}